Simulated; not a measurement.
{"formula": "Ta4Pt5Ge5", "space_group": "I-4", "property": "effective masses", "method": {"name": "r²SCAN without spin–orbit coupling or phonons, as the bare bands' conductivity masses, averaged over each edge's carriers at 300 K", "program": "The DFT code and BoltzTraP2 26.3.1", "known_error": "In our tests against HSE06 with spin–orbit coupling, r²SCAN's mean masses were 8% off for the electrons of 12 semiconductors and 13% off for the holes of nine, which were mostly too light."}, "notes": ["A carrier's mass is the harmonic mean over directions.", "The distance to the next band is the least at one k-point, among the states within 0.1 eV of the edge.", "Spin–orbit coupling on its heavy atoms can change the masses markedly.", "Coordinates of k are in the reciprocal axes of the conventional cell.", "The remaining notes are on the crystal's structure and ground state.", "In an intermetallic compound, boride, carbide or silicide of a transition metal, the gap in r²SCAN can be too wide as well as too narrow."], "caution": "Some of these results are doubtful; see the notes after them.", "values": {"electron_mass_mₑ": 0.58, "electron_masses_by_direction_mₑ": {"in the ab plane": 0.88, "along c": 0.35}, "electron_density_of_states_mass_mₑ": 1.1, "effective_density_of_conduction_states_at_300_K_per_cm3": 2.7e+19, "conduction_bottom_at": "zone-boundary point k = (0.5, 0.5, 0)", "distance_to_the_next_conduction_band_eV": 0.23, "hole_mass_mₑ": 1.7, "hole_masses_by_direction_mₑ": {"in the ab plane": 6.7, "along c": 0.68}, "hole_density_of_states_mass_mₑ": 5.9, "effective_density_of_valence_states_at_300_K_per_cm3": 3.6e+20, "valence_top_at": "near k = (0.01, 0.01, 0.55)", "distance_to_the_next_valence_band_eV": 0.08}, "structure": {"cell": {"a": 9.462, "c": 6.032}, "sites": [["Ta", "8g", 0.0993, 0.2002, 0.25], ["Pt", "2a", 0, 0, 0], ["Pt", "8g", 0.1057, 0.7111, 0.4851], ["Ge", "2c", 0, 0.5, 0.25], ["Ge", "8g", 0.0914, 0.216, 0.754]], "relaxed_in": "r²SCAN", "starting_structure": "a calculated one from the Open Quantum Materials Database"}, "ground_state": {"method": "r²SCAN", "program": "dft", "energy_above_hull_meV_per_atom": 0, "magnetic_order": "none"}, "notes_on_the_results": {"notes": ["HSE06 puts the valence top at zone-boundary point k = (0.5, 0, 0.5), so the holes' masses may differ from these."]}, "run_times": {"this_property": ["r²SCAN single point with band energies, 2 runs (14 atoms, 32 k-points): 11 s (bands at 1 k-point) and 25 s (bands at 31 k-points) on 4 vCPUs (Intel Xeon).", "r²SCAN single point with band energies, 5 runs (14 atoms, 32 k-points): from 17 s (bands at 197 k-points) to 2.4 min (bands at 320 k-points) on 16 vCPUs, summing to 4.1 min.", "BoltzTraP2, band interpolation and Boltzmann transport (14 atoms, 7 bands, 660 irreducible k-points): 23 s on 4 vCPUs (AMD EPYC).", "Together these used 70 vCPU-minutes."]}}